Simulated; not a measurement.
{"step": "Ti(N(CH3)2)3(Cp)* + H* → Ti(N(CH3)2)3* + CpH*", "abbreviations": {"CpH": "cyclopentadiene, C5H6", "Cp": "cyclopentadienyl, C5H5"}, "face": "TiN(100)", "about": "Part of a network of reactions for the thermal atomic layer deposition of TiN on itself. The slab was cut from the crystal at rev-vdW-DF2's lattice (a = 4.230 Å), and is 6.4 Å thick, with its lowest 50% of atoms held and N and Ti outermost. In rev-vdW-DF2 it had the lowest surface energy of 6 endings with the film's own formula, of 6 low-index faces that aren't polar, each in its smallest cell. In rev-vdW-DF2's tests of this slab with Cl, CO and an adatom, a finer k-mesh than the energies' moved an energy of adsorption by up to 0.03 eV (1.4%), a wider cell (where the site was the same) by 0.010 eV (0.5%), and more held layers by 0.12 eV (6.2%), where the percentages are of those energies' mean size. Its low work function can bring the program's warning of density in the vacuum, but 7.5 Å more vacuum moved the energies of NH₃, NH₂ and Br by under 0.001 eV (0.1% of their binding). Vibrations are taken on a rigid slab, so by the reduced mass the stretch of a bond to one of its N, other than H's, can be a quarter or more too low.", "method": "Plane-wave PAW DFT in our DFT code. rev-vdW-DF2 made the structures and vibrations, from starts that learned potentials proposed, and r²SCAN+rVV10, optB88-vdW and RPBE are single points on those structures. optB88-vdW is close kin to rev-vdW-DF2, so their agreement shows little, and RPBE has no dispersion, so it binds large fragments too weakly. A star marks what is adsorbed. Each fragment is alone in its cell on a clean face, where a film that grows is crowded and rough. Energies are electronic, with no zero-point energy unless they say so. The slab is Ti60N60, with its lowest 60 atoms held, in a cell of 1.34 nm² by 27.5 Å, with a dipole correction. Its k-mesh is 2×2 shifted for structures and 2×2 shifted for energies, which are extrapolated from a Gaussian smearing of 0.2 eV. Each energy had a search for lower electronic states. rev-vdW-DF2's also tested for a magnet, and the other methods have spin only where it found one. Wavenumbers are with the slab held still, so by the reduced mass the stretch of a bond to one of its atoms is too low, by up to about half where that atom is much the lighter. Reactants and products are each at their lowest found, and apart, from runs that aren't among those timed here. For a metal complex that any cycle doses, a whole silane, H2, O2, O3 and N2O, that is only among the forms in which it lands from the gas. Atoms count as bonded within 1.22 times the sum of their covalent radii plus 0.1 Å, and hollows of different stacking aren't told apart.", "search": "The learned potential PET-MAD began 64 scans, and refined the lowest. Another learned potential climbed from 32 copies of the lowest tops. DFT tried 4 of the lowest paths, and a lower one may exist. Moves between sites and conformers are taken to be faster than the step. One calculator jumped between all these structures, which is the likely cause of any warning on its trajectory's energy.", "known_errors": ["Against 15 barriers of small molecules on Ru, Rh, Ir and NiAl, derived from measurements (three are those of functionals that match molecular beams, one of them RPBE), the mean absolute error was 0.41 eV (46% of the mean size) in rev-vdW-DF2, 0.50 (55%) in r²SCAN+rVV10, 0.35 (39%) in optB88-vdW and 0.16 (18%) in RPBE. On average rev-vdW-DF2 put the 7 from the gas 0.56 eV (77%) too low, the 5 splittings on the surface 0.29 eV (31%) too low and the 3 recombinations 0.28 eV (22%) too high. In rev-vdW-DF2, 29 differences between them of over 0.2 eV (0.87 on average) were 58% off, and 86% had the right sign. So rev-vdW-DF2 missed our pass mark (0.2 eV and 25%, with differences under 50% off and 85% right in sign). RPBE met it. Trends between faces are barely tested. No measured case had a halogen, a precursor or a large ligand, or was on Mo or a silicide.", "In all 26 whole reactions that were checked against tabulated enthalpies (of metal halides, carbonyls and RuO₄), all four methods put the way from the gaseous precursor to the film too far uphill, by a mean 1.6 to 1.9 eV a molecule (47% to 57% of the mean size). Their spread doesn't show this error, and how it's shared among the steps is unknown.", "A random 162 steps were searched again on PET-MAD alone, about three times as hard and from another seed. In rev-vdW-DF2 its top was over 0.1 eV lower (about 14% of a typical barrier) in 24, and that much higher in 11. Only 10 of the lower ones were converged saddles that lead to the products, and those were at most 0.5 eV lower.", "As a test of the program alone, VASP made r²SCAN+rVV10 single points on the same structures for 1099 steps of smaller fragments without spin. Its barriers differed from our DFT code's by a mean 0.004 eV (0.6% of their mean size), and by at most 0.03."], "outcome": "On the lowest proposed path DFT couldn't converge this step's saddle, so the barrier is only an estimate, which may be too high or too low. The top is no stationary point: DFT relaxed it with its reacting coordinates held where PET-MAD's path was highest, and with springs on any other bond within the adsorbate that was about to part. Its distances from the slab were held too, as a first relaxation slid away from that point or was otherwise unsound. ", "reaction_energy_eV": {"rev-vdW-DF2": -0.95, "r²SCAN+rVV10": -0.42, "optB88-vdW": -0.82, "RPBE": -1.26, "range": "0.84 eV, 97% of their mean size (0.53 eV without RPBE)", "signs": "agree"}, "in_rev-vdW-DF2": {"apart": {"Ti(N(CH3)2)3(Cp)*": "Ti to 1 Ti; N to 1 Ti (×3)", "H*": "H to 1 Ti", "Ti(N(CH3)2)3*": "Ti to 1 N and 4 Ti; N to 1 Ti (×2)", "CpH*": "no bond to the slab"}, "at_the_top": {"bonds_to_the_slab_Å": {"C35–Ti(s)": [2.46], "H36–Ti(s)": [2.13], "H39–N(s)": [1.06]}, "own_bonds_Å": {"Ti1–N6": 1.89, "C2–N6": 1.44, "N6–C7": 1.46, "Ti1–N15": 1.91, "C11–N15": 1.46, "N15–C16": 1.45, "Ti1–N24": 1.91, "C20–N24": 1.45, "N24–C25": 1.45, "C29–C31": 1.4, "C31–C33": 1.41, "C33–C35": 1.42, "Ti1–C37": 2.47, "C29–C37": 1.42, "C35–C37": 1.46}, "bader_charge_e": 0.16, "bader_charges_e": {"Ti1": 1.86, "C2": 0.36, "N6": -1.09, "C7": 0.33, "C11": 0.31, "N15": -1.11, "C16": 0.35, "C20": 0.34, "N24": -1.11, "C25": 0.35, "C29": -0.06, "C31": -0.06, "C33": -0.05, "C35": -0.24, "C37": -0.3}, "work_function_eV": {"clean": 3.18, "with_it": 2.44}, "d_band_centre_of_the_bonded_atoms_when_clean_eV": 0.79, "largest_move_of_a_slab_atom_Å": 0.12, "wavenumbers_cm-1": "11i 12 39 44 53 55 70 72 74 91 94 112 120 125 134 156 166 174 185 188 196 203 205 232 253 262 270 288 304 314 345 351 354 545 568 572 578 590 654 722 734 761 784 816 828 867 901 920 938 952 956 1021 1034 1036 1039 1040 1041 1047 1051 1056 1090 1102 1103 1104 1139 1142 1150 1213 1226 1235 1241 1308 1339 1369 1371 1382 1387 1395 1400 1401 1405 1406 1411 1415 1423 1425 1430 1433 1436 1439 1446 1450 1456 2765 2834 2838 2849 2864 2866 2870 2876 2890 2895 2896 2904 2914 2918 2919 2951 2965 2973 3009 3023 3034 3098 3109 3125"}}, "notes": ["Ti(N(CH3)2)3(Cp)* is taken as it lands from the gas, with no full bond from its Ti to the slab. A form with one may be much lower, and may be the one in which it lands on another face.", "Whatever has over nine atoms other than H is in a wider cell than the rest. Each energy is taken against its own cell's clean slab."], "run_times": ["a search for a fragment's poses with the learned potential PET-MAD (158 atoms): 1,359 s on 16 vCPUs (AMD EPYC).", "a search for a step's saddles with the learned potential PET-MAD (159 atoms): 6,542 s on 16 vCPUs (Intel Xeon).", "rev-vdW-DF2 search for a saddle and its ends in our DFT code, with the learned potential PET-MAD choosing the steps (159 atoms): 12,584 s on 16 vCPUs (Intel Xeon).", "rev-vdW-DF2 relaxation of a slab in our DFT code (120 atoms): 53 s on 16 vCPUs (AMD EPYC).", "rev-vdW-DF2 single point on a slab in our DFT code, with a search for lower electronic states, 3 runs (120 to 159 atoms): 42 to 694 s each on 16 vCPUs (AMD EPYC, Intel Xeon).", "r²SCAN+rVV10 single point on a slab in our DFT code, with a search for lower electronic states, 2 runs (120 to 159 atoms): 400 to 413 s each on 16 vCPUs (Intel Xeon).", "optB88-vdW single point on a slab in our DFT code, with a search for lower electronic states, 2 runs (120 to 159 atoms): 58 to 59 s each on 16 vCPUs (AMD EPYC).", "RPBE single point on a slab in our DFT code, with a search for lower electronic states, 2 runs (120 to 159 atoms): 42 to 131 s each on 16 vCPUs (AMD EPYC, Intel Xeon).", "searches for saddles and their ends with a learned potential, and not DFT (159 atoms): 31 s on one shared H100.", "rev-vdW-DF2 relaxation of a held top in our DFT code, with the learned potential PET-MAD choosing the steps (159 atoms): 179 s on 16 vCPUs (AMD EPYC).", "rev-vdW-DF2 force constants of an adsorbate by finite differences in our DFT code, 7 runs (159 atoms): 1,021 to 5,510 s each on 16 vCPUs (AMD EPYC, Intel Xeon)."]}